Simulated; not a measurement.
{"formula": "YPSe3S", "space_group": "P-1", "property": "refractive index and optical absorption", "method": {"name": "r²SCAN+rVV10 by independent particles, moved to HSE06's gap, without excitons, local fields, phonons or spin–orbit coupling", "program": "dft", "known_error": "In our tests on 54 crystals with direct gaps over 1.2 eV, it missed the refractive index measured below the gap by 3% on average, while Abbe numbers were about a quarter too high, and absorption near the edge was often only half the measured."}, "notes": ["Local fields would lower the index and the absorption most for light polarised perpendicular to its layers. In our tests on four layered semiconductors, that index less the one within the layers was 0.2 to 0.6 too high, so a large birefringence may be half the real one, and a small one many times too small or of the wrong sign.", "The onsets share the error of HSE06's gap. In our tests on 150 semiconductors to which it gave 1 to 4 eV, HSE06 missed the measured gap by 0.3 eV on average, and was up to about 1 eV too narrow in ionic ones.", "Coordinates of k are in the reciprocal axes of the conventional cell.", "The remaining notes are on the crystal's structure and ground state.", "The gap in r²SCAN+rVV10 is typically 20 to 30% too narrow, by our tests."], "caution": "The crystal's structure or ground state is in some doubt; see the notes after the results.", "values": {"refractive_index_at_long_wavelengths": 2.47, "electronic_permittivity": 6.1, "refractive_index_at_589_nm": 2.64, "refractive_index_at_589_nm_by_polarisation": {"at 16° from c": 2.5, "at 12° from b": 2.69, "at 4° from a": 2.73}, "birefringence_at_long_wavelengths": 0.18, "birefringence_at_589_nm": 0.231, "abbe_number": null, "onset_of_direct_absorption_at_1_per_μm_eV": 2.61, "onset_above_band_gap_eV": 0.25, "onset_of_direct_absorption_at_10_per_μm_eV": 3.18, "direct_absorption_at_589_nm_per_μm": 0, "efficiency_of_an_ideal_solar_cell_0.5_μm_thick_by_direct_absorption_percent": 10.1}, "structure": {"cell": {"a": 6.612, "b": 6.849, "c": 7.009, "alpha": 83.98, "beta": 87.41, "gamma": 83.88}, "sites": [["Y", "2i", 0.2085, 0.2059, 0.0681], ["P", "2i", 0.3083, 0.7673, 0.7967], ["Se", "2i", 0.0928, 0.0353, 0.7312], ["Se", "2i", 0.1133, 0.532, 0.7531], ["Se", "2i", 0.3833, 0.7647, 0.104], ["S", "2i", 0.438, 0.2462, 0.3716]], "relaxed_in": "r²SCAN+rVV10", "starting_structure": "a calculated one from the Open Quantum Materials Database"}, "ground_state": {"method": "r²SCAN+rVV10", "program": "dft", "energy_above_hull_meV_per_atom": 11, "magnetic_order": "none"}, "notes_on_the_results": {"notes": ["Every transition is moved up by 0.56 eV, which makes the least direct gap 2.43 eV, as in HSE06. The band gap in HSE06 is 2.36 eV, and without phonons nothing is absorbed between the two.", "The transition across r²SCAN+rVV10's least direct gap, at a point near k = (0.07, 0.01, 0.3), is weak: its Kane energy 2|p|²/m is 0.06 eV, as a mean over polarisations. The first transition at that point whose mean Kane energy is 1 eV or more lies 2.15 eV higher.", "Some polarisation reaches 1 per μm at 2.47 eV, and at 2.78 eV all of them do, a spread of 0.31 eV. The first polarisation lies at 36° from b and the last at 25° from c, 84° apart.", "Up to 9 eV, the mean ε₂, smoothed by 0.1 eV, has a peak of 8.5 at 6.9 eV.", "The mean index rises by 0.1797 from 656 to 486 nm, for an Abbe number of 9.1, which doesn't count, since the crystal absorbs at or near those wavelengths.", "Sunlight (AM1.5G) offers 8.0 mA/cm² above the band gap of 2.36 eV, of which a film 500 nm thick on a mirror, with no reflection at its front, absorbs 5.3 by direct transitions. With only the radiative loss of a perfect absorber with that gap, a film's efficiency would be 10.1%.", "The remaining notes are on the crystal's structure and ground state.", "Another structure of this formula, one from OQMD in space group P-1 too but with its atoms arranged differently, lies 10 meV per atom below the crystal."]}, "run_times": {"this_property": ["HSE06 single point with band energies (12 atoms, 36 k-points, bands at 7 k-points): 23 s on 16 vCPUs (AMD EPYC).", "r²SCAN+rVV10 single point with independent-particle optics (12 atoms, 60 k-points, 137 bands, k·p interpolation between the k-points): 27 s on 16 vCPUs (AMD EPYC).", "r²SCAN+rVV10 single point with independent-particle optics (12 atoms, 60 k-points, 1 k-point for the optics, 32 empty bands): 16 s on 16 vCPUs (AMD EPYC).", "Together these used 18 vCPU-minutes."]}}